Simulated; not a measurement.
{"formula": "Ag4Zn8Al", "space_group": "Pmm2", "property": "optical response and colour of a metal", "method": {"name": "r²SCAN", "program": "dft", "known_error": "In our tests on 21 metals, its reflectance near 633 nm missed the measured one by 4 percentage points in the median, but by 19 to 28 in copper, TiN and AuAl₂, and in an earlier test by 38 in VN."}, "notes": ["The spectrum is that of independent particles, without local fields or spin–orbit coupling. The free electrons' damping isn't calculated, but taken as 0.1 eV. The transitions between bands are smeared by 0.1 eV, and their lifetimes, which would smooth peaks and dips, are left out.", "A reflectance is a flat surface's at normal incidence, and the colour is that of its mirror reflection in daylight. They and ε are means over polarisations. The film is free-standing and has that mean ε, and the sunlight is AM1.5G. The sphere is far smaller than the wavelength, and a value for a range is a mean over photon energy. The dip is the lowest clear local minimum from 390 to 750 nm, and its place is only rough.", "r²SCAN puts the filled d bands of Ag too high, so any transitions from them begin too low, in a true metal by some tenths of an eV.", "The lowest plasmon is taken as the first energy at which ε₁ rises through zero with an ε₂ under 2, or under 5 if that zero is sharp. The strongest peak of energy loss can lie far higher. Over 8 eV ε₁ often grazes zero, so the plasmon can be many eV wide, and another zero could have counted. Its energy hasn't been tested against measurement."], "values": {"unscreened_plasma_energy_of_free_electrons_eV": 6.7, "least_unscreened_plasma_energy_over_polarisations_eV": 5.67, "polarisation_of_plasmon_and_onset": "along b", "lowest_plasmon_eV": 11.33, "interband_onset_eV": null, "reflectance_percent": {"450 nm": 69, "550 nm": 66, "633 nm": 68, "650 nm": 69}, "permittivity_at_633_nm": {"ε1": -13, "ε2": 18}, "dip_in_reflectance": {"wavelength_nm": 580, "reflectance_percent": 66}, "interband_ε2": {"0.5 eV": 147, "0.75 eV": 82, "1 eV": 39, "1.25 eV": 24, "1.5 eV": 18, "2 eV": 18, "3 eV": 13, "5 eV": 2.8}, "plasmonic_quality_−ε1/ε2_at_633_nm": 0.7, "colour_CIELAB": {"L*": 85, "a*": 1, "b*": -2, "C*": 3}, "sunlight_absorbed_by_an_opaque_piece_percent": 23, "daylight_through_a_10_nm_film_percent": 20, "width_of_hyperbolic_range_eV": 0.0, "absorption_of_a_small_sphere_in_water_um2_per_um3": {"400 to 700 nm": 12, "700 to 1350 nm": 2.5}, "mean_interband_ε2_from_800_to_2500_nm": 55}, "structure": {"cell": {"a": 2.775, "b": 4.33, "c": 17.035}, "sites": [["Ag", "1a", 0, 0, 0], ["Ag", "1b", 0, 0.5, 0.1961], ["Ag", "1c", 0.5, 0, 0.4367], ["Ag", "1d", 0.5, 0.5, 0.6497], ["Zn", "1a", 0, 0, 0.2939], ["Zn", "1a", 0, 0, 0.5753], ["Zn", "1b", 0, 0.5, 0.4888], ["Zn", "1b", 0, 0.5, 0.8995], ["Zn", "1c", 0.5, 0, 0.1458], ["Zn", "1c", 0.5, 0, 0.8567], ["Zn", "1d", 0.5, 0.5, 0.0517], ["Zn", "1d", 0.5, 0.5, 0.3388], ["Al", "1a", 0, 0, 0.7268]], "relaxed_in": "r²SCAN", "starting_structure": "a calculated one from the Alexandria database"}, "ground_state": {"method": "r²SCAN", "program": "dft", "energy_above_hull_meV_per_atom": 54, "magnetic_order": "none"}, "notes_on_the_results": {"notes": ["The free electrons' plasma energy is 6.70 eV (6.7 along a, 7.6 along b and 5.7 along c). The plasmon is given for light polarised along b, where the crystal conducts best. With the transitions between bands, the lowest plasmon lies at 11.33 eV, where that polarisation's ε₁ rises through zero and ε₂, with the free electrons' part, is 1.3.", "For light polarised along b, the ε₂ of the transitions between bands is already over 1 at 0.3 eV, the lowest energy that is looked at, so no onset is given. A clear window, in which it stays under 1 just above the plasmon, is looked for only where the plasmon lies under 5 eV.", "At 633 nm, depending on the polarisation, it reflects 73% along a, 63% along b and 68% along c, a contrast of 9 points by the unrounded values.", "The absorption of a small sphere of it in water has no strong, clear peak between 0.5 and 5 eV, but rises to 180 μm² per μm³ by 5 eV. The sphere's plasmon needs ε₁ near −3.5 and a small ε₂."]}, "run_times": {"this_property": ["r²SCAN single point with independent-particle optics (13 atoms, 288 k-points, 144-point k-mesh for the optics, 152 bands, k·p interpolation between the k-points): 3.8 min on 4 vCPUs (Intel Xeon)."]}}